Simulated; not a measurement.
{"formula": "Li2PmSmSe4", "space_group": "P2/m", "property": "effective masses", "method": {"name": "r²SCAN without spin–orbit coupling or phonons, as the bare bands' conductivity masses, averaged over each edge's carriers at 300 K", "program": "Our DFT code and BoltzTraP2 26.3.1", "known_error": "We have no test with 4f electrons in the core, and in our tests against HSE06 with spin–orbit coupling, r²SCAN's mean masses were 8% off for the electrons of 12 semiconductors and 13% off for the holes of nine, which were mostly too light."}, "notes": ["A carrier's mass is the harmonic mean over directions.", "The distance to the next band is the least at one k-point, among the states within 0.1 eV of the edge.", "Real 4f levels, which are left out, can lie within the gap, and then take the place of a band edge.", "Coordinates of k are in the reciprocal axes of the conventional cell.", "The remaining notes are on the crystal's structure and ground state.", "Pm and Sm are calculated as trivalent, with their 4f electrons held in the core, so those moments and levels are left out. Their PAW files are pslibrary's, regenerated with an added f projector that was set by agreement with VASP.", "Sm's empty 4f level may really lie below the conduction band, and narrow the gap.", "The gap in r²SCAN is typically 20 to 30% too narrow, by our tests."], "structure": {"cell": {"a": 6.949, "b": 4.156, "c": 7.199, "beta": 110.19}, "sites": [["Li", "1a", 0, 0, 0], ["Li", "1f", 0, 0.5, 0.5], ["Pm", "1e", 0.5, 0.5, 0], ["Sm", "1g", 0.5, 0, 0.5], ["Se", "2m", 0.2435, 0, 0.7464], ["Se", "2n", 0.2443, 0.5, 0.2496]], "relaxed_in": "r²SCAN", "starting_structure": "a calculated one from the Alexandria database"}, "values": {"electron_mass_mₑ": 0.45, "electron_masses_by_direction_mₑ": {"at 6° from c": 0.42, "along b": 0.43, "at 6° from the normal to the bc plane": 0.52}, "electron_density_of_states_mass_mₑ": 0.98, "effective_density_of_conduction_states_at_300_K_per_cm3": 2.4e+19, "conduction_bottom_at": "zone-boundary point k = (0.5, 0.5, −0.5)", "distance_to_the_next_conduction_band_eV": 0.01, "hole_mass_mₑ": 0.75, "hole_masses_by_direction_mₑ": {"normal to the bc plane": 0.34, "along b": 1.9, "along c": 1.9}, "hole_density_of_states_mass_mₑ": 1.6, "effective_density_of_valence_states_at_300_K_per_cm3": 5e+19, "valence_top_at": "Γ", "distance_to_the_next_valence_band_eV": 0.12}, "ground_state": {"method": "r²SCAN", "program": "our DFT code", "energy_above_hull_meV_per_atom": 0, "magnetic_order_without_4f_moments": "none"}, "notes_on_the_results": {"notes": ["The conduction band comes within 0.02 eV of its bottom at Γ too."]}, "run_times": {"this_property": ["Our DFT code, r²SCAN single point with band energies (8 atoms, 54 k-points, bands at 78 k-points): 14 s on 4 vCPUs (Intel Xeon).", "Our DFT code, r²SCAN single point with band energies, 4 runs (8 atoms, 54 k-points): from 8 s (bands at 298 k-points) to 14 s (bands at 320 k-points) on 16 vCPUs (Intel Xeon), summing to 47 s.", "BoltzTraP2, band interpolation and Boltzmann transport (8 atoms, 5 bands, 598 irreducible k-points): 7 s on 4 vCPUs (AMD EPYC).", "Together these used 14 vCPU-minutes."]}}